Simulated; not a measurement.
{"material": "amorphous As₄₄Te₃₇S₁₉", "family": "infrared chalcogenide glasses", "design": {"base": "As", "second": "Te", "second_percent": 37, "third": "S", "third_percent": 19, "fourth": null, "fourth_percent": 0}, "nominal_atomic_percent": {"As": 44.0, "S": 19.0, "Te": 37.0}, "method": "One cell of this glass, which learned potentials quenched from the melt and DFT then relaxed. One cell's values scatter about the glass's. The melts were cooled under a load, which was chosen to bring six trial glasses near their measured densities. So fast a quench leaves more disorder than a real glass has, and the composition may really crystallise or unmix. VASP then calculated the cells in r²SCAN+rVV10 at one k-point, without spin. A cell counts as relaxed if no force is over 0.15 eV/Å. A learned potential proposes how the ions follow a strain or a field, and directions in which it slides are pinned. That can leave one cell's modulus a fifth too high. The moduli are Voigt's averages, an upper bound. Neighbours are counted within 0.4 Å of the sum of their covalent radii but not across four-membered rings, and their means are over the atoms. The mean bond length averages each kind of bond's median. The formation energy is from the elements' crystals and molecules, whose runs had their own cutoff and k-meshes, with no correction. The electrons' responses are plain r²SCAN's. The spectrum is of independent electrons on a finer mesh, with the empty bands raised by HSE06's shift. Tauc's line is fitted where α is 100,000 to 400,000 per cm. The index is at 1550 nm, from that spectrum alone. The index leaves out the defects' absorption, below the Tauc gap or under 0.25 eV in r²SCAN. A nearly gapless cell's index can be a fifth from the others'.", "check_against_measurements": {"summary": "Against measurements on chalcogenide films and glasses, this method's mean error, and its root-mean-square error in a change, were: density 3% low and 4% (32 cases, and 1 with no value); Young's modulus 14% low and 20% (32 cases); index 7% high and 11% (18 cases); dielectric constant κ 4% high and 24% (8 cases, and 2 with no value); Tauc gap 22% low and 29% (27 cases). Over amorphous materials of all sorts, they were 1% high and 2% for 50 bond lengths, and 1% high and 13% for 53 coordination numbers. Between like materials the Tauc gap did no better than predicting no change. There were too few cases to judge dielectric constant κ. No formation energy or thermal conductivity was compared.", "properties": {"density": {"bar": "met", "least_change_taken_as_resolved": "10%"}, "Young's modulus": {"bar": "missed, with an error in a change of 20%, against a bar of 13% and 44% for predicting no change", "least_change_taken_as_resolved": "22%"}, "refractive index": {"bar": "missed, with an error in a change of 11%, against a bar of 3.5% and 22% for predicting no change", "least_change_taken_as_resolved": "13%"}, "mean bond length": {"bar": "missed, with an error in a change of 2.7% among films, against a bar of 2% and 22% for predicting no change", "least_change_taken_as_resolved": "4%"}, "mean coordination number": {"bar": "missed, with an error in a change of 13% (15% among films), against a bar of 10% and 69% for predicting no change", "least_change_taken_as_resolved": "17%"}}, "failed": {"Tauc gap, between like materials": "an error in a change of 29%, against a bar of 9% and 24% for predicting no change"}}, "atoms_in_the_cell": {"As": 44, "S": 19, "Te": 37}, "density_g_per_cm3": 4.765, "youngs_modulus_gpa": 20.541, "mean_coordination": 2.44, "mean_bond_length_angstrom": 2.525, "formation_energy_ev_per_atom": 0.057, "refractive_index": 3.722, "tauc_gap_ev": 0.863, "bulk_modulus_gpa": 15.481, "shear_modulus_gpa": 8.031, "hse06_gap_between_levels_at_gamma_ev": 0.39, "failures": ["It gave no response to a field. Its gap in r²SCAN is under 0.25 eV, which is too narrow for a finite field."], "structure_from_the_learned_potential": {"cubic_cell_side_angstrom": 14.292, "positions_angstrom": {"As": [[2.065, 2.092, 2.667], [9.264, 7.395, 9.697], [5.329, 2.306, 3.727], [13.934, 7.781, 8.845], [10.445, 5.803, 12.607], [7.109, 0.264, 0.058], [7.563, 10.057, 8.676], [9.772, 3.752, 11.258], [5.687, 8.278, 0.711], [8.89, 2.177, 3.269], [10.238, 9.694, 3.782], [11.009, 12.025, 4.171], [9.074, 12.983, 5.343], [14.033, 6.348, 1.075], [4.027, 9.019, 6.948], [13.047, 4.805, 4.151], [6.867, 10.816, 4.658], [4.387, 3.44, 13.133], [9.885, 0.805, 6.288], [1.461, 1.21, 11.525], [14.234, 6.649, 5.342], [7.37, 4.508, 5.966], [7.288, 2.16, 5.174], [11.222, 5.046, 5.834], [2.602, 9.916, 8.839], [3.37, 3.689, 9.194], [1.966, 3.717, 13.631], [0.38, 13.102, 8.998], [8.443, 9.047, 5.405], [8.738, 10.429, 1.952], [3.666, 9.876, 12.152], [2.569, 8.342, 3.849], [10.485, 10.995, 0.234], [5.179, 10.484, 1.794], [11.972, 9.675, 11.211], [11.593, 2.873, 8.477], [0.99, 13.416, 0.239], [11.805, 0.423, 7.771], [14.07, 13.666, 2.396], [2.448, 0.48, 4.555], [10.67, 12.22, 9.327], [5.634, 4.384, 9.955], [12.868, 11.852, 12.183], [10.918, 4.4, 1.433]], "S": [[6.297, 2.799, 1.766], [14.179, 1.603, 2.573], [1.146, 3.486, 11.534], [2.489, 9.875, 5.553], [7.148, 7.83, 8.855], [0.513, 1.027, 9.479], [5.619, 9.233, 3.707], [9.942, 10.569, 10.752], [11.735, 2.721, 10.725], [4.335, 10.619, 10.119], [12.993, 9.808, 9.203], [0.31, 8.119, 3.64], [9.216, 4.766, 14.279], [11.839, 13.381, 10.889], [1.493, 12.936, 3.679], [10.775, 1.819, 4.481], [9.305, 10.051, 7.235], [4.899, 5.266, 11.898], [8.642, 7.002, 11.823]], "Te": [[8.29, 7.997, 1.119], [2.031, 7.673, 10.256], [8.174, 13.252, 9.339], [3.181, 4.628, 5.212], [0.137, 3.025, 5.709], [4.753, 4.659, 1.133], [9.45, 0.598, 13.36], [11.425, 6.851, 2.266], [2.624, 12.851, 7.612], [3.048, 0.649, 0.691], [9.155, 5.492, 4.224], [5.955, 8.724, 12.455], [13.944, 8.529, 13.879], [4.273, 12.139, 13.44], [13.587, 14.138, 5.965], [4.93, 13.982, 3.956], [4.202, 2.16, 7.265], [5.599, 5.855, 4.554], [2.831, 5.875, 7.781], [9.274, 4.886, 8.901], [12.843, 6.163, 10.506], [4.38, 0.119, 9.206], [1.059, 11.903, 11.248], [13.734, 0.751, 13.202], [11.006, 13.488, 0.881], [13.827, 4.295, 8.197], [11.923, 7.563, 6.288], [2.624, 9.873, 1.676], [7.035, 12.226, 13.206], [6.421, 2.047, 10.945], [2.222, 6.312, 13.954], [5.681, 11.175, 7.014], [8.178, 1.678, 8.772], [12.735, 11.442, 6.02], [12.957, 4.339, 14.024], [8.067, 13.87, 2.943], [12.764, 10.289, 1.38]]}}, "structure_relaxed_by_dft": {"cubic_cell_side_angstrom": 14.433, "positions_angstrom": {"As": [[2.033, 2.066, 2.78], [9.006, 7.386, 10.063], [5.35, 2.402, 3.816], [14.219, 7.892, 9.068], [10.329, 5.855, 12.754], [7.304, 0.195, 0.15], [7.658, 9.964, 8.734], [9.887, 3.851, 11.254], [5.812, 8.373, 0.645], [8.948, 2.335, 3.366], [10.39, 9.829, 3.795], [11.169, 12.172, 4.205], [9.211, 13.151, 5.335], [14.137, 6.435, 0.885], [4.073, 8.989, 7.056], [13.218, 4.84, 4.202], [6.892, 10.895, 4.696], [4.346, 3.429, 13.251], [9.956, 0.916, 6.302], [1.395, 1.158, 11.601], [14.395, 6.748, 5.349], [7.464, 4.618, 6.057], [7.328, 2.239, 5.284], [11.362, 5.125, 5.874], [2.666, 10.028, 8.926], [3.474, 3.615, 9.311], [1.887, 3.649, 13.699], [0.357, 13.22, 9.072], [8.544, 9.169, 5.395], [8.893, 10.539, 1.926], [3.727, 10.076, 12.253], [2.628, 8.409, 3.862], [10.683, 11.164, 0.277], [5.236, 10.554, 1.787], [12.08, 9.832, 11.235], [11.737, 2.955, 8.529], [1.101, 13.531, 0.25], [11.872, 0.476, 7.819], [14.28, 13.699, 2.395], [2.402, 0.488, 4.68], [10.86, 12.426, 9.397], [5.7, 4.414, 10.115], [12.96, 12.012, 12.27], [11.08, 4.411, 1.378]], "S": [[6.287, 2.859, 1.818], [14.302, 1.505, 2.612], [1.092, 3.448, 11.578], [2.459, 9.778, 5.711], [7.135, 7.744, 8.754], [0.426, 0.997, 9.564], [5.667, 9.293, 3.726], [10.073, 10.728, 10.74], [11.836, 2.765, 10.791], [4.35, 10.894, 10.215], [13.178, 9.9, 9.254], [0.372, 8.185, 3.6], [9.292, 4.685, 14.425], [11.9, 13.585, 11.079], [1.523, 13.042, 3.771], [10.873, 1.853, 4.466], [9.384, 10.118, 7.26], [4.897, 5.275, 12.042], [8.188, 6.448, 11.96]], "Te": [[8.439, 8.117, 1.055], [2.144, 7.931, 10.488], [8.324, 13.396, 9.118], [3.287, 4.741, 5.367], [0.118, 3.066, 5.782], [4.674, 4.635, 1.116], [9.698, 0.73, 13.791], [11.547, 6.852, 2.214], [2.622, 12.993, 7.707], [3.12, 0.618, 0.826], [9.266, 5.526, 4.278], [6.006, 8.861, 12.513], [13.986, 8.662, 13.885], [4.441, 12.301, 13.615], [13.667, 14.391, 6.0], [4.926, 14.234, 4.117], [4.367, 2.192, 7.323], [5.682, 5.98, 4.66], [2.801, 5.817, 7.928], [9.657, 5.082, 8.883], [13.107, 6.274, 10.692], [4.395, 0.113, 9.212], [1.032, 12.058, 11.336], [13.937, 0.773, 13.435], [11.086, 13.612, 1.181], [13.997, 4.367, 8.27], [12.089, 7.631, 6.299], [2.661, 9.987, 1.727], [7.187, 12.428, 13.236], [6.509, 2.096, 11.125], [2.129, 6.24, 13.89], [5.789, 11.104, 7.128], [8.339, 1.74, 8.971], [12.859, 11.661, 6.103], [12.998, 4.478, 13.961], [8.052, 14.145, 3.093], [12.906, 10.267, 1.419]]}}, "run_times": ["melt and quench on a learned NEP in LAMMPS, and an anneal on PET-MAD-S 1.6, 6 runs (100 atoms): 722 to 1,131 s each on 4 vCPUs (AMD EPYC, Intel Xeon).", "r²SCAN+rVV10 relaxation in VASP, 6 runs (100 atoms): 628 to 2,440 s each on 16 vCPUs (AMD EPYC, Intel Xeon).", "r²SCAN response to a field in VASP, with no result, 2 runs: 116 to 177 s each on 16 vCPUs (AMD EPYC).", "r²SCAN+rVV10 elastic constants in VASP, 6 runs (100 atoms): 1,129 to 1,614 s each on 16 vCPUs (AMD EPYC).", "HSE06 levels in VASP, 4 runs (100 atoms): 181 to 226 s each on 16 vCPUs (AMD EPYC, Intel Xeon).", "r²SCAN optical spectrum in VASP, 4 runs (100 atoms): 470 to 962 s each on 16 vCPUs (AMD EPYC, Intel Xeon).", "r²SCAN response to a field in VASP, 2 runs (100 atoms): 1,763 to 3,040 s each on 16 vCPUs (AMD EPYC, Intel Xeon).", "r²SCAN+rVV10 force constants in VASP, 2 runs (100 atoms): 729 to 810 s each on 16 vCPUs (AMD EPYC)."]}